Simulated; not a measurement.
{"formula": "HgCd2F6", "space_group": "P4_2/mnm", "property": "relaxed structure and formation energy", "method": {"name": "r²SCAN", "program": "dft", "known_error": "On oxides and halides in our tests, it missed measured formation enthalpies by 0.07 eV per atom and volumes by 1% on average. Its competing phases and elements may have used any of our builds. Put on one zero, their energies agreed within 0.13 meV per atom in nine of ten, but about one magnetic run in fifty ended in another state."}, "notes": ["A learned potential took the relaxation's first steps, and DFT finished it. No distortion of lower symmetry was looked for, except any that an order of spins or orbitals brings, so the crystal may be unstable against one.", "The values with spin–orbit coupling rest on a further run, with no atom moved. All the others leave it out.", "The hull is built from a list of measured and predicted phases of these elements, in the same method. Most of those were relaxed by a learned potential and then loosely by DFT, which in a few left the potential's cell as it was.", "A label such as F1 counts that element's sites, in the structure's order.", "The formation energy is relative to solid Hg, hcp Cd and F₂ molecules.", "Our list of phases has no other structure of this formula, so none was compared.", "The gap of a halide in r²SCAN is typically 25 to 35% too narrow, by our tests.", "With spin–orbit coupling a gap in r²SCAN is usually too narrow, so it needn't be nearer the real one than the gap without."], "structure": {"cell": {"a": 5.136, "c": 10.729}, "sites": [["Hg", "2a", 0, 0, 0], ["Cd", "4e", 0, 0, 0.3332], ["F", "4f", 0.3122, 0.3122, 0], ["F", "8j", 0.3045, 0.3045, 0.3282]], "relaxed_in": "r²SCAN", "before_relaxation": {"source": "a calculated one from the Alexandria database", "space_group": "P4_2/mnm", "cell": {"a": 5.237, "c": 10.882}, "sites": [["Hg", "2a", 0, 0, 0], ["Cd", "4e", 0, 0, 0.333], ["F", "4f", 0.3123, 0.3123, 0], ["F", "8j", 0.3046, 0.3046, 0.3284]]}}, "values": {"formation_energy_eV_per_atom": -2.15, "energy_above_hull_meV_per_atom": 51, "cohesive_energy_eV_per_atom": 3.03, "band_gap_eV": 2.41, "gap_is_direct": true, "least_direct_gap_eV": 2.41, "density_g_per_cm3": 6.33, "volume_Å3_per_atom": 15.72, "magnetic_order": "none", "formation_energy_with_spin_orbit_eV_per_atom": -2.141, "band_gap_with_spin_orbit_eV": 2.3, "least_direct_gap_with_spin_orbit_eV": 2.3, "dimensions_of_bonding": 3, "is_polar": false, "nearest_neighbours_Å": {"Cd–F": 2.21, "Hg–F": 2.27}, "neighbours": {"Hg": "6 F (2 at 2.27 and 4 at 2.33 Å) [HgF₆ octahedron, angles 75 to 105°]", "Cd": "6 F (2 at 2.21, 2 at 2.24 and 2 at 2.25 Å) [CdF₆ octahedron, angles 75 to 103°]", "F1": "2 Cd at 2.25 Å and 1 Hg at 2.27 Å", "F2": "2 Cd at 2.21 and 2.24 Å and 1 Hg at 2.33 Å"}, "shortest_distances_of_other_pairs_Å": {"Hg–Cd": 3.57, "Cd–Cd": 3.58}, "lowest_mixture_of_other_formulas": [{"formula": "CdF2", "space_group": "Fm-3m", "share_of_atoms": 0.667, "formation_energy_eV_per_atom": -2.495, "structure_is_from": "the Materials Project"}, {"formula": "HgF2", "space_group": "Fm-3m", "share_of_atoms": 0.333, "formation_energy_eV_per_atom": -1.614, "structure_is_from": "the Materials Project"}], "energy_above_that_mixture_meV_per_atom": 51}, "notes_on_the_results": {"notes": ["Through its 6 F, Hg shares edges with 2 Cd, and corners with 8 Cd. Through its 6 F, Cd shares edges with 1 Hg and 1 Cd, and corners with 4 Hg and 4 Cd (Cd–F–Cd 131°).", "The relaxed crystal is itself among the listed phases, one from Alexandria.", "No moments survive from a start with parallel spins.", "The band gap is direct, at Γ."]}, "run_times": {"relaxation_and_ground_state": ["The learned potential PET-MAD, first guess at the structure, which DFT may not use (18 atoms): 17 s on 4 vCPUs (Intel Xeon).", "r²SCAN single point, 3 runs (18 atoms): from 10 s (32 k-points) to 37 s (128 k-points) on 4 vCPUs (Intel Xeon), summing to 72 s.", "r²SCAN relaxation (18 atoms, 75 k-points, 5 steps): 10 s on 16 vCPUs (Intel Xeon).", "r²SCAN single point with band energies (18 atoms, 75 k-points, bands at 43 k-points): 6 s on 16 vCPUs (AMD EPYC).", "r²SCAN single point with band energies (18 atoms, 75 k-points, bands at 10 k-points): 13 s on 4 vCPUs (Intel Xeon).", "r²SCAN+SOC single point with band energies, 2 runs (18 atoms, 32 k-points): 18 s (with a search for the band edges over many further k-points) and 31 s (bands at 12 k-points) on 16 vCPUs (Intel Xeon).", "Together these used 24 vCPU-minutes."]}}